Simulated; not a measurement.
{"property": "adsorption energy", "adsorbate": "HfI4", "adsorbate_name": "hafnium tetraiodide", "adsorbate_formula": "HfI4", "surface": "α-cristobalite SiO₂(101) with 4.9 single silanols per nm²", "series": ["Adsorption of compounds of Hf on α-cristobalite SiO₂(101) with 4.9 single silanols per nm², changing the ligands", "Adsorption of the compounds MI4 on α-cristobalite SiO₂(101) with 4.9 single silanols per nm², changing the central atom M", "Adsorption of HfI4 on hydroxylated crystalline oxides, changing the oxide", "Adsorption of HfI4 on hydroxylated SiO₂, changing its form and face", "Adsorption of HfI4 on the metals, nitrides and oxides that meet in selective deposition, changing the surface"], "definition": "The energy of the slab with one adsorbate, less those of the relaxed clean slab and the free adsorbate, so that a negative one means binding. It has no zero-point, thermal or spin–orbit term.", "method": "Plane-wave PAW DFT, with a dipole correction and Gaussian smearing of 0.01 eV, extrapolated to none. r²SCAN+rVV10 relaxed the slabs at a cutoff of 570 eV with the Γ point. rev-vdW-DF2, RPBE-D3, HSE06-D3 and ωB97M-V are self-consistent single points on those structures, at 510 eV (570 for ωB97M-V). D3 is the dftd3 library's, with zero damping for RPBE and Becke–Johnson damping for HSE06. The free adsorbate is in a box, at Γ. The DFT code's cutoffs are the middle of a smooth edge, and its single points have its search for lower electronic states. The slab's runs have no spin, and that with the adsorbate was tested for a magnetic state.", "slab": "The slab was cut from the bulk crystal, with two sheets of tetrahedra. Its lowest layers are held at the bulk's places, and their cut bonds are capped with H. Its top was annealed with the learned potential PET-MAD-S 1.6, and r²SCAN+rVV10 then chose among several forms. Its cell has 64 O, 32 Si and 16 H, and one adsorbate on one side, which is 0.61 per nm².", "search": "The learned potential PET-MAD with D3 and another learned potential proposed poses from 208 starts and 48 further moves. DFT took a few steps in 10 trials, and went on to relax 5. The search was for the whole molecule, and didn't look for its reactions, whose products may lie much lower. Starts were put in contact, so a barrier may lie between the gas and a structure here.", "known_errors": "Against 14 measured energies of small molecules on hydroxylated silica, r²SCAN+rVV10 failed our check. It missed them by 0.51 eV on average (95% of their mean), mostly binding too strongly, and changes between like cases by 0.30 eV (326%). The other methods' errors in the energies were 83% in rev-vdW-DF2, 78% in RPBE-D3, 101% in HSE06-D3 and 93% in ωB97M-V. All but one of those cases set a powder against the best site of a small patch of glass, which has deep hollows and strained Si. They leave out additions across a Si–O bond, by a rule made after the first results. On quartz, the one crystal, r²SCAN+rVV10's error was 5%. None of those adsorbates had Hf or I. In 76 adsorptions of molecules on silicon and, less often, its oxide and nitride, mostly weak ones, the mean differences from our values corrected to CCSD(T) were 8% (0.05 eV) for r²SCAN+rVV10, 10% for rev-vdW-DF2, 12% for ωB97M-V, 15% for RPBE-D3 and 17% for HSE06-D3. In 70 random cases, two searches that were at least as thorough as this one differed by over 0.05 eV in five (by up to 1.2 eV, or about 50%), and in a sixth only one of them found a minimum with the molecule whole. So a lower structure is missed in a few per cent or more. In 25 cases, 1.3 to 2 times the area moved the energy by 0.02 eV on average (1%), and 0.19 at most. In 27 cases on nine crystalline faces, a slab half as thick again moved it by 0.01 eV on average (1%) and 0.08 at most, but on rutile TiO₂(110) the thickness moved it by up to 0.3 eV (12%).", "adsorption_energy_eV": {"r²SCAN+rVV10": -1.05, "rev-vdW-DF2": -0.86, "RPBE-D3": -0.81, "HSE06-D3": -1.32, "ωB97M-V": -1.17}, "agreement": "The 5 functionals agree on the sign. They span 0.51 eV, or 49% of r²SCAN+rVV10's value.", "log10_of_the_desorption_rate_per_s": {"about": "Only an estimate, which takes the binding energy for the barrier. Its prefactor of 1e16 per second is assumed, and could be off by two or three powers of ten. Each 0.1 eV of error in the energy is about another, and r²SCAN+rVV10 mostly binds too strongly, so the true rate is probably higher, and may lie outside the range. A reaction may come first.", "150 °C": {"r²SCAN+rVV10": 3, "range_over_the_functionals": [0, 6]}, "300 °C": {"r²SCAN+rVV10": 7, "range_over_the_functionals": [4, 9]}}, "in_r²SCAN+rVV10": {"geometry": {"about": "A bond here is a distance within 0.4 Å of the sum of two covalent radii, or 0.3 Å with H.", "binding": "Its Hf is bonded to 1 O of the surface. It accepts 2 hydrogen bonds.", "bonds_to_the_surface": {"adsorbate Hf (which had bonds to 4 I) to surface O (which had bonds to 1 H and 1 Si)": {"ang": [2.28], "bond_index_ICOBI": [0.33]}}, "hydrogen_bonds_ang": [{"surface O–H···I": 2.81}, {"surface O–H···I": 2.92}], "height_of_its_lowest_I_over_the_outermost_O_ang": 1.43, "its_most_changed_bonds_free_and_adsorbed_ang": {"Hf–I": [[2.661, 2.784], [2.661, 2.718], [2.661, 2.694], [2.661, 2.682]]}, "largest_move_in_the_slab_but_for_H_ang": {"O": 0.33}, "shortest_distance_to_its_periodic_images_ang": 8.64}, "parts_of_the_energy_eV": {"straining_the_slab": 0.32, "straining_the_adsorbate": 0.47, "joining_the_two_in_those_shapes": -1.84}, "rVV10's_term_within_the_whole_eV": -0.45, "bader_charges_e": {"net_on_the_adsorbate's_atoms": 0.05, "at_its_closest_bonds_before_and_after": {"adsorbate Hf (which had bonds to 4 I)": [2.0, 2.13], "surface O (which had bonds to 1 H and 1 Si)": [-1.45, -1.48]}}, "dipole_of_the_free_adsorbate_debye": 0.01, "shift_of_the_vacuum_level_on_adsorption_eV": 0.38, "vibrations": {"about": "Harmonic and unscaled. The slab is fixed but for atoms bonded to the adsorbate (unless 6.5 or more times as heavy as their partner), so some modes are partly the slab's. The zero-point change is with all of it fixed. The adsorbed list has only modes with over 12% of their kinetic energy on the adsorbate, so it may lack the Hf–O stretching against the surface, in which mostly the slab's lighter atom moves. Modes against the surface are rough, and those under 100 cm⁻¹ aren't listed.", "free_per_cm": [218, 217, 217, 166], "adsorbed_per_cm": [205, 196, 191, 147], "change_of_zero_point_energy_on_adsorption_eV": 0.01}, "other_relaxed_structures": [{"binding": "Its Hf is bonded to 2 O of the surface. It accepts 3 hydrogen bonds.", "closest_bonds": ["adsorbate Hf (which had bonds to 4 I) to surface O (which had bonds to 1 H and 1 Si), 2.27 Å", "adsorbate Hf (which had bonds to 4 I) to surface O (which had bonds to 2 Si), 2.72 Å"], "energy_from_the_same_zero_eV": -0.92}, {"binding": "No atom of it is within bonding distance of the surface, and it has no ordinary hydrogen bond.", "energy_from_the_same_zero_eV": -0.57}], "structure": {"about": "In Å, from the slab's nearest atom, with z along the outward normal.", "cell_ang": [[12.857, 0.0, 0.0], [-2.052, 12.692, 0.0], [0.0, 0.0, 29.0]], "adsorbate": ["Hf 0.23 0.52 2.21", "I -0.58 3.01 1.47", "I 2.85 0.06 1.86", "I 0.23 0.95 4.87", "I -1.53 -1.64 2.40"], "nearest_atoms_of_the_slab": ["O 0.00 0.00 0.00", "H -0.02 -0.97 -0.13", "H -3.26 -0.67 0.41", "H -3.34 2.87 0.53", "H -0.29 -3.37 0.35", "O -1.18 1.62 -1.77", "O 0.07 -3.04 -0.48", "O 1.42 1.80 -1.36", "Si 0.17 0.81 -1.46", "O -4.00 3.41 0.08", "O -3.56 -0.14 -0.33", "O 3.74 -3.08 0.07", "O -2.34 5.02 -1.31"]}}, "orbital_levels_from_the_vacuum_eV": {"about": "A thin slab's edges differ from a thick crystal's, and may be those of either face. An empty level within 1.2 eV of the vacuum is left out.", "r²SCAN+rVV10": {"clean_slab_over_the_whole_zone": {"highest_filled": -8.31, "lowest_empty": -1.59}, "free_adsorbate": {"highest_filled": -7.1, "lowest_empty": -3.16}, "with_the_adsorbate_on_the_mesh": {"highest_filled": -6.84, "lowest_empty": -3.45, "shares_of_those_on_the_adsorbate": [0.96, 0.92]}}, "HSE06": {"clean_slab_over_the_whole_zone": {"highest_filled": -9.17, "lowest_empty": -1.4}, "free_adsorbate": {"highest_filled": -7.51, "lowest_empty": -2.93}, "with_the_adsorbate_on_the_mesh": {"highest_filled": -7.24, "lowest_empty": -3.17, "shares_of_those_on_the_adsorbate": [0.97, 0.91]}}}, "runs_below": "They are those on the slab with its adsorbate, and any that ran out of memory. The references' had like inputs, and are left out with their warnings. The first steps were stopped after six on purpose, which the DFT code can call a failure.", "run_times": ["relaxations with a learned potential, and not DFT (117 atoms): 27 s on one shared H100.", "search for poses with the learned potential PET-MAD-S 1.6.0 and D3 (117 atoms): 1,116 s on 16 vCPUs (AMD EPYC).", "r²SCAN+rVV10 first steps from several poses in the DFT code, 3 runs (117 atoms): 131 to 529 s each on 8 vCPUs (AMD EPYC, Intel Xeon).", "r²SCAN+rVV10 relaxation, 5 runs (117 atoms): 67 to 98 s each on 8 vCPUs (AMD EPYC, Intel Xeon).", "r²SCAN+rVV10 forces at displaced structures, for vibrations, in the DFT code (117 atoms): 990 s on 8 vCPUs (AMD EPYC).", "run in the DFT code that needed more memory, 3 runs: 132 to 146 s each on 8 vCPUs (AMD EPYC).", "r²SCAN+rVV10 single point, 3 runs (117 atoms): 100 to 178 s each on 16 vCPUs (AMD EPYC).", "r²SCAN+rVV10 single point (117 atoms): 186 s on 8 vCPUs (AMD EPYC).", "rev-vdW-DF2 and RPBE single points (117 atoms): 48 s on 8 vCPUs (AMD EPYC).", "HSE06 single point (117 atoms): 20 s on one H200.", "ωB97M-V single point (117 atoms): 25 s on one H200."]}